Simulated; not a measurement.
{"formula": "CuGeAsS", "space_group": "R3m", "property": "surface energy and work function", "of": {"face": "(1 0 -1 1)", "terminations": ["As, with Ge at 1.28 Å beneath it as cut", "Cu, with S at 1.19 Å beneath it as cut"]}, "method": {"name": "r²SCAN on a slab", "program": "dft", "known_error": "In our r²SCAN tests, work functions were 0.2 eV too low on average and up to 0.7 (37 faces of 16 crystals), and five elements' mean surface energies within 21% of measurement; compounds' are untested."}, "notes": ["The surface stress is rough: in our test on one face of a metal, it went from 0.8 to 1.9 N/m with the mesh and the thickness.", "The cut breaks 4.1 Cu–As (2.39 Å), 4.1 Cu–S (2.29 Å) and 4.1 Ge–As (2.47 Å) bonds per nm², for the two new faces together.", "The slab's two sides differ, so its energy and stress are their means, and any pair of numbers is in the order of the terminations.", "The slab is bare and stoichiometric. A learned potential (PET-OMat) chose its cut and starting positions, from which r²SCAN relaxed it, with its middle held. A reconstruction may have been missed, and no other thickness was tried.", "The remaining notes are on the crystal's structure and ground state.", "r²SCAN puts Cu's and Ag's filled d levels too high, so such a compound's gap is typically 0.6 to 1.1 eV too narrow, and can close."], "caution": "Some of these results are doubtful; see the notes after them.", "values": {"mean_surface_energy_J_per_m2": 0.92, "work_function_eV": [5.58, 5.4], "mean_tensile_surface_stress_averaged_over_directions_N_per_m": 0.3, "outer_atoms_move_out_from_slab_middle_A": [{"As": 0.01}, {"Cu": -1.88}]}, "structure": {"cell": {"a": 3.843, "c": 18.811}, "sites": [["Cu", "3a", 0, 0, 0], ["Ge", "3a", 0, 0, 0.4823], ["As", "3a", 0, 0, 0.8728], ["S", "3a", 0, 0, 0.3642]], "relaxed_in": "r²SCAN", "starting_structure": "a calculated one from the Alexandria database", "slab": {"atoms": 20, "thickness_A": 16.4, "surface_cell": {"a": 3.84, "b": 6.65, "gamma": 106.8}}}, "ground_state": {"method": "r²SCAN", "program": "dft", "energy_above_hull_meV_per_atom": 0, "magnetic_order": "none"}, "notes_on_the_results": {"notes": ["Relaxing forms new Cu–Cu bonds of 2.47 Å.", "It moves Cu atoms by up to 1.9 Å, so the values are of a face that has rearranged, and may no longer end as it was cut.", "Another cut of this face gives 0.81 J/m², as the mean of its two sides."]}, "run_times": {"this_property": ["The learned potential PET-OMat, first guess at the structure, which DFT may not use (4 atoms): 10 s on 4 vCPUs (AMD EPYC).", "The learned potential PET-OMat, screening and relaxations of candidate slabs, 3 runs (at most 112 atoms): from 50 s (1 face) to 83 s (12 faces) on 16 vCPUs, summing to 3.1 min.", "r²SCAN relaxation in a fixed cell (8 atoms, 100 k-points, cell with vacuum, 5 steps): 22 s on 4 vCPUs (AMD EPYC).", "r²SCAN relaxation in a fixed cell, 4 runs (cell with vacuum): from 45 s (20 atoms, 60 k-points, 5 steps) to 4.8 min (40 atoms, 30 k-points, 8 steps) on 16 vCPUs (AMD EPYC), summing to 11 min.", "r²SCAN single point, 4 runs: from 33 s (8 atoms, 225 k-points, cell with vacuum) to 2.9 min (4 atoms, 2,835 k-points) on 4 vCPUs, summing to 7.0 min.", "r²SCAN single point, 5 runs: from 43 s (20 atoms, 135 k-points, cell with vacuum) to 2.4 min (40 atoms, 72 k-points, cell with vacuum) on 16 vCPUs (AMD EPYC), summing to 6.9 min.", "Together these used 6.0 vCPU-hours.", "These runs were for 5 cuts of its faces together."]}}